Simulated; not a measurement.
{"formula": "MgHg2S3", "space_group": "Imm2", "property": "shifts of the vibrations at Γ with pressure", "method": {"name": "harmonic modes at Γ, from force constants by displacements in r²SCAN+rVV10, in cells with 2% less and more volume, with the shape and atoms relaxed", "program": "The DFT code, with our own scripts for the modes and their slopes", "known_error": "In our tests on 14 insulators without moments, half of 62 measured slopes, all under 10 cm⁻¹ per GPa, were met within 0.4, and nine in ten within 1.1."}, "notes": ["A Grüneisen parameter is −d ln ν/d ln V, and a slope is that times the frequency over the bulk modulus, both at zero pressure and 0 K.", "Under 50 cm⁻¹ neither a Grüneisen parameter nor a slope counts as a value, since a small error in the forces can change them much.", "In our tests, two codes' Grüneisen parameters differed by up to 0.15 for lines above 170 cm⁻¹, and mostly by up to 0.4 for those from 90 to 150, and none under 90 was compared. For a line near 90 cm⁻¹ that pressure softens fast, they were −5.9 and −4.4.", "Polar modes are taken at their transverse frequencies.", "The values leave out spin–orbit coupling.", "The remaining notes are on the crystal's structure and ground state.", "Without spin–orbit coupling, a narrow gap in r²SCAN+rVV10 of a compound of Sb, Te, Hg or Tl can be too wide as well as too narrow."], "structure": {"cell": {"a": 4.125, "b": 12.313, "c": 5.781}, "sites": [["Mg", "2a", 0, 0, 0], ["Hg", "4d", 0, 0.3348, 0.0057], ["S", "2b", 0, 0.5, 0.2739], ["S", "4d", 0, 0.161, 0.2455]], "relaxed_in": "r²SCAN+rVV10", "starting_structure": "a calculated one from the Alexandria database"}, "values": {"highest_mode_slope_cm-1_per_GPa": 12.0, "highest_mode_gruneisen_parameter": 2.06, "least_gruneisen_parameter_of_modes_from_50_cm-1": -2.5, "modes": [{"frequency_cm-1": 24, "symmetry": "A2", "allowed_in": "Raman", "gruneisen_parameter": null, "slope_cm-1_per_GPa": null, "kinetic_energy_and_motion": "Hg 94%"}, {"frequency_cm-1": 46, "symmetry": "A1", "allowed_in": "Raman and infrared", "gruneisen_parameter": null, "slope_cm-1_per_GPa": null, "kinetic_energy_and_motion": "Hg 89%"}, {"frequency_cm-1": 55, "symmetry": "B2", "allowed_in": "Raman and infrared", "gruneisen_parameter": -0.2, "slope_cm-1_per_GPa": -0.2, "kinetic_energy_and_motion": "Hg 83%"}, {"frequency_cm-1": 58, "symmetry": "B1", "allowed_in": "Raman and infrared", "gruneisen_parameter": -2.5, "slope_cm-1_per_GPa": -2.4, "kinetic_energy_and_motion": "S 48%, Mg 37%, Hg 15%"}, {"frequency_cm-1": 135, "symmetry": "B2", "allowed_in": "Raman and infrared", "gruneisen_parameter": 1.6, "slope_cm-1_per_GPa": 3.4, "kinetic_energy_and_motion": "S 45%, Hg 35%, Mg 21%"}, {"frequency_cm-1": 146, "symmetry": "A1", "allowed_in": "Raman and infrared", "gruneisen_parameter": 1.5, "slope_cm-1_per_GPa": 3.7, "kinetic_energy_and_motion": "S 52%, Hg 29%, Mg 19%"}, {"frequency_cm-1": 203, "symmetry": "B1", "allowed_in": "Raman and infrared", "gruneisen_parameter": 1.74, "slope_cm-1_per_GPa": 5.7, "kinetic_energy_and_motion": "S 88%; stretches Hg–S"}, {"frequency_cm-1": 240, "symmetry": "B2", "allowed_in": "Raman and infrared", "gruneisen_parameter": 1.17, "slope_cm-1_per_GPa": 4.6, "kinetic_energy_and_motion": "S 80%, Mg 15%; stretches Hg–S"}, {"frequency_cm-1": 242, "symmetry": "A2", "allowed_in": "Raman", "gruneisen_parameter": 1.66, "slope_cm-1_per_GPa": 6.6, "kinetic_energy_and_motion": "S 94%; stretches Hg–S"}, {"frequency_cm-1": 251, "symmetry": "A1", "allowed_in": "Raman and infrared", "gruneisen_parameter": 1.28, "slope_cm-1_per_GPa": 5.2, "kinetic_energy_and_motion": "S 75%, Mg 22%; stretches Hg–S"}, {"frequency_cm-1": 270, "symmetry": "B2", "allowed_in": "Raman and infrared", "gruneisen_parameter": 1.36, "slope_cm-1_per_GPa": 6.0, "kinetic_energy_and_motion": "S 98%; stretches Hg–S"}, {"frequency_cm-1": 275, "symmetry": "A1", "allowed_in": "Raman and infrared", "gruneisen_parameter": 1.37, "slope_cm-1_per_GPa": 6.1, "kinetic_energy_and_motion": "S 99%"}, {"frequency_cm-1": 340, "symmetry": "A1", "allowed_in": "Raman and infrared", "gruneisen_parameter": 1.71, "slope_cm-1_per_GPa": 9.5, "kinetic_energy_and_motion": "Mg 51%, S 49%; stretches Mg–S"}, {"frequency_cm-1": 341, "symmetry": "B2", "allowed_in": "Raman and infrared", "gruneisen_parameter": 1.93, "slope_cm-1_per_GPa": 10.7, "kinetic_energy_and_motion": "Mg 53%, S 47%; stretches Mg–S"}, {"frequency_cm-1": 356, "symmetry": "B1", "allowed_in": "Raman and infrared", "gruneisen_parameter": 2.06, "slope_cm-1_per_GPa": 12.0, "kinetic_energy_and_motion": "Mg 54%, S 46%; stretches Mg–S"}], "bulk_modulus_GPa": 61, "percent_change_of_axes_for_1_percent_of_volume": {"a": 0.31, "b": 0.32, "c": 0.37}}, "ground_state": {"method": "r²SCAN+rVV10", "program": "dft", "energy_above_hull_meV_per_atom": 54, "magnetic_order": "none"}, "notes_on_the_results": {"notes": ["A separate calculation of its harmonic spectrum, by frozen waves, found no imaginary mode at its own wavevectors."]}, "run_times": {"this_property": ["r²SCAN+rVV10 relaxation in a fixed cell, 6 runs (6 atoms, 243 k-points): from 5 s (1 step) to 13 s (5 steps) on 16 vCPUs (AMD EPYC), summing to 49 s.", "r²SCAN+rVV10 finite-difference Γ-point phonons with their ground state, 4 runs (6 atoms): from 35 s (144 k-points) to 2.1 min (576 k-points) on 16 vCPUs (AMD EPYC), summing to 6.1 min.", "Together these used 1.8 vCPU-hours."]}}